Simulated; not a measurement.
{"formula": "Ba2CrHfO6", "space_group": "I4/mmm", "property": "refractive index and optical absorption", "method": {"name": "r²SCAN+U by independent particles, moved to HSE06's gap, without excitons, local fields, phonons or spin–orbit coupling", "program": "dft", "known_error": "We have no test on magnets, and in our tests on 54 other crystals with direct gaps over 1.2 eV, it missed the refractive index measured below the gap by 3% on average."}, "notes": ["HSE06 can hold up moments and open a false gap in a compound that is really a metal, as many with one d electron or a mixed valence are.", "The onsets share the error of HSE06's gap. In our tests on 44 magnetic insulators of 3d metals, HSE06 missed the measured gap, mostly an edge of absorption, by 0.7 eV on average, and was usually too wide.", "The remaining notes are on the crystal's structure and ground state.", "r²SCAN+U can choose the wrong magnetic order, or give one to a crystal that really has none.", "With a U, an order of the d orbitals can distort a crystal far more than it really does."], "caution": "Some of these results are doubtful; see the notes after them.", "structure": {"cell": {"a": 5.681, "c": 8.184}, "sites": [["Ba", "4d", 0, 0.5, 0.25], ["Cr", "2a", 0, 0, 0], ["Hf", "2b", 0, 0, 0.5], ["O", "4e", 0, 0, 0.2463], ["O", "8h", 0.239, 0.239, 0]], "relaxed_in": "r²SCAN+U (U = 1 eV on Cr)", "starting_structure": "a calculated one from the Alexandria database"}, "values": {"refractive_index_at_long_wavelengths": 2.23, "electronic_permittivity": 4.96, "refractive_index_at_589_nm": 2.37, "refractive_index_at_589_nm_by_polarisation": {"across c": 2.46, "along c": 2.18}, "birefringence_at_long_wavelengths": 0.154, "birefringence_at_589_nm": 0.274, "abbe_number": null, "onset_of_direct_absorption_at_1_per_μm_eV": 2.34, "onset_above_band_gap_eV": 0.57, "onset_of_direct_absorption_at_10_per_μm_eV": 3.3, "direct_absorption_at_589_nm_per_μm": 0.063, "efficiency_of_an_ideal_solar_cell_0.5_μm_thick_by_direct_absorption_percent": 11.9}, "ground_state": {"method": "r²SCAN+U", "program": "dft", "energy_above_hull_meV_per_atom": 56, "magnetic_order": "antiferromagnetic"}, "notes_on_the_results": {"notes": ["Every transition is moved up by 1.47 eV, which makes the least direct gap 1.77 eV, as in HSE06. That is also its band gap.", "The transition across r²SCAN+U's least direct gap is forbidden or nearly so: its Kane energy 2|p|²/m is under 0.01 eV. The first transition at that point whose mean Kane energy is 1 eV or more lies 2.57 eV higher.", "Direct absorption that is under 1 per μm, but can still matter in a thick piece, begins at the least direct gap of 1.77 eV.", "Some polarisation reaches 1 per μm at 2.32 eV, and at 3.49 eV all of them do, a spread of 1.17 eV. By axis, it is first reached at 2.32 eV across c and 3.49 eV along c.", "Up to 9 eV, the mean ε₂, smoothed by 0.1 eV, has peaks of 2.6 at 3.6 eV, 3.6 at 5.2 eV, 4.1 at 5.9 eV and 6.3 at 8.4 eV.", "Light of 589 nm lies above the direct gap, so the index there is the real part of a complex one, which we haven't tested and which can change fast with the wavelength. The mean index rises by 0.1698 from 656 to 486 nm, for an Abbe number of 8.1, which doesn't count, since the crystal absorbs at or near those wavelengths.", "Sunlight (AM1.5G) offers 20.5 mA/cm² above the band gap of 1.77 eV, of which a film 500 nm thick on a mirror, with no reflection at its front, absorbs 8.9. With only the radiative loss of a perfect absorber with that gap, a film's efficiency would be 11.9%. That is as uncertain as the absorption near the edge.", "The shift exceeds the gap that it corrects, so the strength of the absorption near the edge is uncertain. Where that absorption is strong, the index is uncertain too, even at long wavelengths. In a magnet one shift for all transitions is crude, and those within an ion's own shell, which colour many such crystals, are missing.", "The remaining notes are on the crystal's structure and ground state.", "The crystal's relaxation began in space group Fm-3m with 10 atoms in the primitive cell, and didn't keep that symmetry.", "Against the structure on which the magnetic orders were first compared, the lowest one's relaxation strains the crystal by up to 1.3%.", "In our tests on oxides of tetravalent or pentavalent Cr, so narrow a gap in r²SCAN with a U was typically a quarter of HSE06's. So it may be several times too narrow, though the only one that we could set against measurement was too wide."]}, "run_times": {"this_property": ["HSE06 single point with band energies (20 atoms, 32 k-points, bands at 1 k-point, spin-polarised): 34 s on 16 vCPUs (Intel Xeon).", "r²SCAN+U single point with independent-particle optics, 2 runs (20 atoms, 200 k-points, spin-polarised): 48 s (1 k-point for the optics, 64 empty bands) and 22 min (98 empty bands, k·p interpolation between the k-points) on 16 vCPUs (AMD EPYC).", "Together these used 6.3 vCPU-hours."]}}